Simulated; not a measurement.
{"case": "Sb in place of As at the interface of TiN(001) on In₀.₅Ga₀.₅As(001)", "method": "The results below are calculated by density functional theory, and not measured. Each follows the name of its functional. The learned potential PET-MAD relaxed 76 starting structures. From its lowest, r²SCAN in our DFT code (PAW, 500 eV, Gaussian smearing of 0.1 eV) relaxed 6 to 0.02 eV/Å on a shifted 3×3 k-mesh, and gave the listed sites' values on 5×5. The slab has a dipole correction. Its two ends are held, at the distance that PET-MAD's relaxation or else the clean cell gave, unless r²SCAN's stress across it was over 0.3 GPa and so reset that. HSE06, also in our DFT code, ran on the whole cell at r²SCAN's structures. Its value is its difference from r²SCAN on 2×2, added to r²SCAN's. Taking that on 2×2 with another shift instead moves the energies and shifts that are given by up to 0.01 eV. For 4 of HSE06's sites our DFT code warned that a state with a gap or unpaired electrons might lie lower, which wasn't pursued. Band edges are the bulk crystal's in the same functional, placed in the cell by the potential at its atoms. For the lower density, only each region's lowest site, and any undistorted rival of a distorted one, were relaxed again by r²SCAN in a wider cell, with spin where they had it and values on 3×3. The meshes leave a change of under about 0.03 eV between the densities unresolved. A site has spin only where a moment is given. Nothing has spin–orbit coupling.", "check_against_measurements": "Too few measurements were found to check this method on compounds: r²SCAN missed 5 measured shifts of the barrier, all but one by hydrogen at an unknown density, by 0.06 eV (root mean square), against 0.14 eV for guessing no change. At contacts on Si and Ge the same method failed its checks of both segregation energies and shifts. No measurement tested a segregation or partition energy at a contact on a compound, which site is lowest, the barriers themselves, or any value in HSE06 or at the lower density.", "numerical_checks": "In 24 cases at contacts, r²SCAN single points in VASP came within 0.08 eV of our DFT code's for one segregation energy each and any shift, and a finer k-mesh moved those by up to 0.04 eV. A longer search found no lower site for that energy but for a form of Se in Si that only a dense sheet can take. A slab thinner by a fifth moved four dopants' energies at one contact by up to 0.07 eV from the semiconductor's interior and 0.13 eV from the metal's.", "limits": "This is one ordered interface at 0 K, with one dopant atom in each cell. It has no steps, dislocations, vacancies, clusters or second phases, which can dominate a real sample, and nothing tests whether so much of the dopant would dissolve.", "interface": "Calculated figures here are r²SCAN's, unless another method is named. TiN (rock salt, space group Fm-3m, with a = 4.23 Å before straining) is laid with its (001) face on In₀.₅Ga₀.₅As(001), and its [0 1 0] direction along the semiconductor's [1 1 0]. The semiconductor has r²SCAN's own lattice, and the contact is strained to fit it, by −1.5% both along that direction and across it, with a shear strain of 0.4%. That leaves it under a mean compression of 7.6 GPa, which a relaxed film lacks. That stress raises a dopant's energy inside the contact by about 0.24 eV for each 5 Å³ that it adds, and does the opposite for one that shrinks the crystal. This orientation was picked because it fits a small cell, and needn't be the one in which a real film grows. The InGaAs is an ordered stand-in for the random alloy, with In and Ga in alternate (010) planes, so that every As has two of each. The In₀.₅Ga₀.₅As ends in a plane of 4 As, with 2 bonds between those atoms. The next plane has 8 Ti and 8 N, and the one over it 8 Ti and 8 N. The bonds from the semiconductor to the contact, up to 1.2 times the sum of the covalent radii, are 4 As–Ti of 2.78 to 2.81 Å. The slab has 29 Å of the semiconductor under 15 Å of the contact. The contact's far face is held on the strained crystal's sites, and is bare. Hydrogen closes 6 of the 8 bonds of the semiconductor's far face, and lone pairs fill the rest. In r²SCAN the Fermi level lies 0.24 eV inside the bulk's conduction band. The bands stay nearly flat in this thin slab, while in a thick crystal electrons would fill that band and bend it. The learned potential PET-MAD searched over where each crystal ends and how the two lie, and r²SCAN relaxed 3 of its lowest structures. The lowest of those was taken, with chemical potentials in the middle of their range. Short anneals with that potential then found no lower arrangement of the same atoms. The search may have missed a lower structure, and kept only abrupt ones, so any mixing or further reaction of the two crystals is left out. The structure wasn't compared with a measured one.", "definitions": "The segregation energy is that of the cell with Sb on the lowest site found at the interface, less that with it on the lowest found in one side's interior, both in place of As. It is negative where the dopant prefers the interface, which reaches from about 4.7 Å under the boundary to 4.5 Å over it. The boundary is the height at which In₀.₅Ga₀.₅As, below, meets TiN. The energies in sites count from that lowest site at the interface. Every cell is neutral and has one dopant, so in an interior too the dopants form a sheet. Its carriers can pass to the other side, 1 to 2 nm away, so that reference isn't a bulk crystal's at a set Fermi level. The shift is the doped cell's barrier for electrons less the clean cell's, from the electrostatic potential at the deep atoms of each side, so that it includes any band bending in the first 1 to 2 nm. The barrier for holes changes by as much the other way. A barrier lies between the Fermi level and a band edge of bulk In₀.₅Ga₀.₅As, and is negative where the Fermi level is in that band. It wasn't tried in place of Ga, In, Ti or N or as an interstitial, where it may lie lower.", "warnings": ["HSE06 had a coarse k-mesh here, on which other contacts' shifts were up to about 0.1 eV off.", "Some of these results are doubtful; see the notes after them."], "dopant_density_in_1e14_per_cm2": 1.44, "segregation_energy_eV": {"from the interior of In₀.₅Ga₀.₅As": {"r2SCAN": -0.38, "HSE06": -0.37}}, "electron_barrier_shift_eV": {"r2SCAN": 0.05, "HSE06": 0.05}, "lowest_site_at_the_interface": {"relaxed_in": "r2SCAN", "place": "the first atomic layer of In₀.₅Ga₀.₅As", "sort": "in place of As", "height_over_the_boundary_A": -1.4, "neighbours": "1 Ga at 2.65 Å, 1 As at 2.75 Å, 1 In at 2.80 Å and 1 Ti at 2.88 Å", "replaces_atom": 78}, "barriers_eV": {"r2SCAN": {"clean": {"for electrons": -0.29, "for holes": 0.58}, "doped": {"for electrons": -0.24, "for holes": 0.53}}, "HSE06": {"clean": {"for electrons": -0.26, "for holes": 0.89}, "doped": {"for electrons": -0.21, "for holes": 0.84}}}, "at_a_lower_density_in_r2SCAN": {"dopant_density_in_1e14_per_cm2": 0.72, "segregation_energy_eV": {"from the interior of In₀.₅Ga₀.₅As": -0.35}, "electron_barrier_shift_eV": 0.02, "neighbours_at_the_interface": "1 Ga at 2.66 Å, 1 As at 2.74 Å, 1 In at 2.81 Å and 1 Ti at 2.87 Å"}, "sites": [{"relaxed_in": "r2SCAN", "place": "the interior of In₀.₅Ga₀.₅As", "sort": "in place of As", "height_over_the_boundary_A": -16.0, "neighbours": "2 Ga at 2.62 Å and 2 In at 2.75 Å", "replaces_atom": 42, "counts_as_the_interface": false, "energy_eV": {"r2SCAN": 0.38, "HSE06": 0.37}}, {"relaxed_in": "r2SCAN", "place": "the seventh atomic layer of In₀.₅Ga₀.₅As", "sort": "in place of As", "height_over_the_boundary_A": -10.0, "neighbours": "2 Ga at 2.63 Å and 2 In at 2.75 to 2.76 Å", "replaces_atom": 50, "counts_as_the_interface": false, "energy_eV": {"r2SCAN": 0.33}}, {"relaxed_in": "r2SCAN", "place": "the third atomic layer of In₀.₅Ga₀.₅As", "sort": "in place of As", "height_over_the_boundary_A": -4.5, "neighbours": "2 Ga at 2.57 to 2.59 Å and 2 In at 2.71 to 2.75 Å", "replaces_atom": 74, "counts_as_the_interface": true, "energy_eV": {"r2SCAN": 0.6}, "electron_barrier_shift_eV": {"r2SCAN": -0.01}}, {"relaxed_in": "r2SCAN", "place": "the third atomic layer of In₀.₅Ga₀.₅As", "sort": "in place of As", "height_over_the_boundary_A": -4.0, "neighbours": "2 Ga at 2.66 to 2.67 Å and 2 In at 2.78 to 2.80 Å", "replaces_atom": 76, "counts_as_the_interface": true, "energy_eV": {"r2SCAN": 0.07, "HSE06": 0.07}, "electron_barrier_shift_eV": {"r2SCAN": 0.02, "HSE06": 0.01}}, {"relaxed_in": "r2SCAN", "place": "the first atomic layer of In₀.₅Ga₀.₅As", "sort": "in place of As", "height_over_the_boundary_A": -1.4, "neighbours": "1 Ga at 2.65 Å, 1 As at 2.71 Å, 1 In at 2.80 Å and 1 Ti at 2.91 Å", "replaces_atom": 88, "counts_as_the_interface": true, "energy_eV": {"r2SCAN": 0.03, "HSE06": 0.03}, "electron_barrier_shift_eV": {"r2SCAN": 0.04, "HSE06": 0.04}}, {"relaxed_in": "r2SCAN", "place": "the first atomic layer of In₀.₅Ga₀.₅As", "sort": "in place of As", "height_over_the_boundary_A": -1.4, "neighbours": "1 Ga at 2.65 Å, 1 As at 2.75 Å, 1 In at 2.80 Å and 1 Ti at 2.88 Å", "replaces_atom": 78, "counts_as_the_interface": true, "energy_eV": {"r2SCAN": 0.0, "HSE06": 0.0}, "electron_barrier_shift_eV": {"r2SCAN": 0.05, "HSE06": 0.05}}], "change_in_an_electrons_potential_energy": {"about": "In r²SCAN, with the dopant on that lowest site: the median over the other atoms in slices of 4 Å, against the deep atoms of In₀.₅Ga₀.₅As.", "height_over_the_boundary_A": [-30, -26, -22, -18, -14, -10, -6, -3, 2, 7, 10, 13, 16], "eV": [0.0, 0.0, 0.0, 0.0, 0.0, 0.0, -0.01, 0.0, -0.05, -0.05, -0.04, -0.04, -0.04]}, "structures": {"about": "Cartesian positions in Å, both relaxed in r²SCAN. The doped one has the lowest site at the interface, and began from PET-MAD's relaxed structure. Atoms count from 1.", "cell": [[5.8729, 5.9222, 0.0], [-5.8729, 5.9222, 0.0], [0.0, 0.0, 65.7324]], "boundary_z": 40.46, "held_atoms": [1, 2, 3, 5, 15, 16, 17, 19, 29, 30, 31, 32, 33, 34, 145, 146, 147, 148, 155, 156, 157, 158, 165, 166, 167, 168, 175, 176, 177, 178, 185, 186, 187, 188, 195, 196, 197, 198, 205, 206, 207, 208, 215, 216, 217, 218], "clean": ["As -1.790 4.450 9.630", "As -4.232 7.402 10.061", "Ga 3.041 5.800 11.385", "As 1.421 4.546 12.761", "In -0.166 3.129 11.199", "As -1.401 7.288 12.746", "Ga -5.851 5.936 14.253", "As 4.384 4.557 15.666", "In -2.946 8.852 14.189", "As 1.488 7.284 15.711", "Ga -2.927 5.911 17.165", "As -4.407 4.554 18.622", "In -0.008 8.893 17.142", "As 4.415 7.282 18.626", "As 4.080 4.446 9.630", "As 1.642 7.404 10.060", "Ga -2.832 5.800 11.387", "As -4.452 4.545 12.762", "In -0.167 9.051 11.200", "As 4.471 7.288 12.744", "Ga 0.023 5.935 14.254", "As -1.487 4.555 15.666", "In 2.928 8.851 14.189", "As -4.387 7.285 15.711", "Ga 2.946 5.911 17.170", "As 1.465 4.554 18.628", "In -0.009 2.971 17.146", "As -1.458 7.282 18.620", "H -0.756 5.536 9.392", "H -3.301 8.143 9.139", "H -4.896 6.559 9.008", "H 5.113 5.532 9.387", "H 2.575 8.150 9.145", "H 0.983 6.566 9.000", "Ga 0.003 5.923 20.096", "As -1.471 4.559 21.559", "In 2.936 8.878 20.089", "As -4.396 7.278 21.566", "Ga 2.941 5.917 23.021", "As 1.473 4.555 24.486", "In 0.002 2.959 23.020", "As -1.463 7.281 24.512", "Ga 5.866 5.928 25.967", "As 4.393 4.570 27.439", "In 2.932 2.965 25.968", "As 1.487 7.266 27.439", "Ga -2.932 5.918 28.858", "As -4.389 4.551 30.315", "In 0.004 8.880 28.866", "As 4.413 7.277 30.432", "Ga -0.048 5.965 31.835", "In -2.965 2.989 31.849", "Ga -5.865 5.919 20.096", "As 4.409 4.552 21.557", "In -2.934 8.874 20.089", "As 1.469 7.284 21.564", "Ga -2.932 5.917 23.042", "As -4.403 4.555 24.512", "In 0.002 8.881 23.038", "As 4.407 7.281 24.485", "Ga 0.015 5.910 25.967", "As -1.447 4.540 27.433", "In 2.948 8.870 25.968", "As -4.418 7.296 27.434", "Ga 2.940 5.918 28.947", "As 1.468 4.559 30.432", "In 0.004 2.957 28.948", "As -1.476 7.286 30.315", "Ga -5.816 5.872 31.835", "In -2.899 8.848 31.849", "As -1.523 4.620 33.316", "As -4.341 7.217 33.316", "Ga 2.941 5.919 34.579", "As 1.567 4.490 35.988", "In 0.004 2.958 34.610", "As -1.420 7.214 36.494", "Ga -0.234 0.237 37.658", "As 3.912 5.074 39.121", "In 2.867 3.040 37.737", "As 1.971 6.764 39.122", "As -1.385 10.414 33.303", "As 1.393 7.345 33.304", "Ga -2.932 5.919 34.936", "As -4.444 4.623 36.494", "In 0.004 8.880 34.971", "As 4.315 7.348 35.988", "Ga 0.244 5.679 37.658", "As -0.820 3.924 39.094", "In 3.015 8.798 37.737", "As 0.830 1.992 39.094", "Ti -1.435 4.424 41.794", "N 2.943 5.920 41.914", "Ti -2.934 2.962 43.940", "N 1.474 4.440 43.949", "Ti 1.471 7.404 46.086", "N 0.006 2.959 46.102", "Ti -1.462 1.480 41.945", "N -2.934 8.885 41.802", "Ti 2.943 5.920 43.961", "N -4.397 7.400 43.930", "Ti 1.475 4.439 46.045", "N -5.866 5.920 46.092", "Ti 1.447 1.494 41.794", "N 0.006 8.881 41.759", "Ti -5.861 5.915 43.945", "N -1.463 7.402 43.918", "Ti -1.458 10.358 46.086", "N -2.930 5.920 46.082", "Ti -4.394 4.434 41.916", "N 0.006 5.920 41.825", "Ti 0.006 8.881 43.929", "N -1.463 4.441 43.930", "Ti -1.463 7.401 46.025", "N -2.930 2.959 46.090", "Ti 1.490 7.372 41.794", "N 0.006 2.959 41.908", "Ti 0.001 5.925 43.945", "N -1.462 1.478 43.949", "Ti -1.466 4.443 46.083", "N 2.943 5.920 46.103", "Ti 1.475 4.439 41.945", "N -5.866 5.920 41.825", "Ti 0.006 2.959 43.960", "N -1.460 10.361 43.933", "Ti -1.462 1.479 46.045", "N -2.930 8.881 46.090", "Ti 4.395 4.468 41.793", "N -2.930 5.920 41.757", "Ti -2.927 8.879 43.940", "N -4.397 4.439 43.918", "Ti -4.395 7.397 46.083", "N 0.006 8.881 46.082", "Ti -1.466 7.406 41.916", "N -2.927 2.955 41.802", "Ti -2.930 5.920 43.928", "N 1.473 7.402 43.933", "Ti -4.398 4.439 46.025", "N 0.006 5.921 46.092", "Ti 0.006 5.920 48.234", "N -1.462 1.479 48.194", "Ti -1.462 4.440 50.305", "N 2.943 5.920 50.356", "Ti -2.930 2.959 52.462", "N 1.475 4.440 52.470", "Ti 1.475 7.401 54.603", "N 0.007 2.959 54.603", "Ti 0.006 5.920 56.732", "N -1.462 1.478 56.732", "Ti 0.006 2.959 48.236", "N -1.461 10.361 48.196", "Ti -1.462 1.479 50.330", "N -2.930 8.881 50.353", "Ti 2.943 5.920 52.465", "N -4.398 7.401 52.465", "Ti 1.475 4.440 54.603", "N -5.866 5.920 54.603", "Ti 0.006 2.959 56.732", "N -1.462 10.362 56.732", "Ti -2.930 8.881 48.235", "N -4.398 4.440 48.183", "Ti -4.398 7.401 50.305", "N 0.007 8.881 50.352", "Ti -5.866 5.920 52.463", "N -1.462 7.401 52.470", "Ti -1.462 10.362 54.603", "N -2.930 5.920 54.603", "Ti -2.930 8.881 56.732", "N -4.398 4.439 56.732", "Ti -2.930 5.920 48.234", "N 1.474 7.402 48.197", "Ti -4.398 4.440 50.329", "N 0.006 5.920 50.353", "Ti 0.007 8.881 52.462", "N -1.462 4.440 52.465", "Ti -1.462 7.401 54.603", "N -2.930 2.959 54.603", "Ti -2.930 5.920 56.732", "N 1.475 7.401 56.732", "Ti -2.930 2.959 48.235", "N 1.475 4.440 48.194", "Ti 1.474 7.401 50.305", "N 0.007 2.959 50.356", "Ti 0.006 5.920 52.463", "N -1.462 1.479 52.470", "Ti -1.462 4.440 54.603", "N 2.943 5.920 54.603", "Ti -2.930 2.959 56.732", "N 1.475 4.439 56.732", "Ti 2.943 5.920 48.236", "N -4.397 7.400 48.196", "Ti 1.475 4.440 50.330", "N -5.866 5.920 50.353", "Ti 0.007 2.959 52.464", "N -1.461 10.362 52.465", "Ti -1.462 1.479 54.603", "N -2.930 8.881 54.603", "Ti 2.943 5.920 56.732", "N -4.398 7.400 56.732", "Ti -5.866 5.920 48.234", "N -1.462 7.401 48.183", "Ti -1.461 10.362 50.304", "N -2.930 5.920 50.352", "Ti -2.930 8.881 52.462", "N -4.398 4.440 52.470", "Ti -4.398 7.401 54.603", "N 0.007 8.881 54.603", "Ti -5.866 5.920 56.732", "N -1.462 7.401 56.732", "Ti 0.006 8.881 48.234", "N -1.463 4.440 48.196", "Ti -1.462 7.401 50.330", "N -2.930 2.959 50.353", "Ti -2.930 5.920 52.462", "N 1.475 7.401 52.465", "Ti -4.398 4.440 54.603", "N 0.007 5.920 54.603", "Ti 0.006 8.881 56.732", "N -1.462 4.439 56.732"], "doped": ["As -1.790 4.450 9.482", "As -4.232 7.402 9.913", "Ga 3.041 5.800 11.238", "As 1.420 4.548 12.614", "In -0.166 3.129 11.052", "As -1.403 7.290 12.600", "Ga -5.852 5.939 14.108", "As 4.382 4.561 15.522", "In -2.946 8.855 14.044", "As 1.485 7.289 15.567", "Ga -2.929 5.917 17.022", "As -4.410 4.561 18.481", "In -0.010 8.899 16.999", "As 4.413 7.289 18.484", "As 4.080 4.446 9.482", "As 1.642 7.404 9.912", "Ga -2.832 5.800 11.240", "As -4.453 4.547 12.615", "In -0.167 9.051 11.052", "As 4.470 7.290 12.598", "Ga 0.022 5.938 14.108", "As -1.489 4.560 15.522", "In 2.927 8.854 14.044", "As -4.389 7.290 15.566", "Ga 2.944 5.917 17.027", "As 1.463 4.561 18.486", "In -0.010 2.976 17.003", "As -1.461 7.289 18.478", "H -0.756 5.536 9.245", "H -3.301 8.143 8.992", "H -4.896 6.559 8.860", "H 5.113 5.532 9.239", "H 2.575 8.150 8.998", "H 0.983 6.566 8.852", "Ga 0.001 5.931 19.954", "As -1.474 4.568 21.417", "In 2.934 8.885 19.948", "As -4.400 7.288 21.425", "Ga 2.937 5.928 22.883", "As 1.467 4.567 24.349", "In -0.001 2.970 22.880", "As -1.467 7.291 24.373", "Ga 5.864 5.941 25.828", "As 4.390 4.584 27.294", "In 2.927 2.975 25.829", "As 1.481 7.282 27.304", "Ga -2.937 5.934 28.732", "As -4.400 4.567 30.187", "In -0.003 8.899 28.729", "As 4.408 7.287 30.292", "Ga -0.041 5.986 31.693", "In -2.977 2.990 31.707", "Ga -5.868 5.927 19.956", "As 4.405 4.561 21.419", "In -2.935 8.882 19.948", "As 1.466 7.294 21.424", "Ga -2.935 5.927 22.900", "As -4.405 4.567 24.373", "In 0.000 8.891 22.899", "As 4.404 7.294 24.348", "Ga 0.010 5.923 25.832", "As -1.453 4.555 27.302", "In 2.945 8.884 25.833", "As -4.422 7.309 27.300", "Ga 2.939 5.930 28.803", "As 1.471 4.576 30.292", "In 0.001 2.972 28.814", "As -1.480 7.309 30.184", "Ga -5.826 5.892 31.712", "In -2.904 8.869 31.724", "As -1.525 4.633 33.144", "As -4.356 7.246 33.190", "Ga 2.938 5.935 34.483", "As 1.538 4.515 35.892", "In -0.013 2.999 34.477", "As -1.425 7.194 36.336", "Ga -0.144 0.299 37.482", "Sb 3.933 5.047 39.042", "In 2.809 2.947 37.565", "As 1.873 6.863 39.065", "As -1.394 10.434 33.191", "As 1.393 7.355 33.185", "Ga -2.921 5.921 34.764", "As -4.406 4.642 36.341", "In 0.003 8.897 34.850", "As 4.310 7.393 35.879", "Ga 0.218 5.696 37.585", "As -0.822 3.932 39.044", "In 3.015 8.825 37.659", "As 0.827 1.996 39.033", "Ti -1.433 4.419 41.785", "N 2.939 5.919 41.903", "Ti -2.932 2.957 43.937", "N 1.475 4.435 43.946", "Ti 1.471 7.401 46.085", "N 0.007 2.956 46.098", "Ti -1.464 1.472 41.940", "N -2.934 8.878 41.810", "Ti 2.942 5.918 43.956", "N -4.397 7.396 43.925", "Ti 1.475 4.436 46.043", "N -5.865 5.917 46.092", "Ti 1.449 1.490 41.793", "N 0.007 8.877 41.768", "Ti -5.862 5.913 43.946", "N -1.463 7.397 43.919", "Ti -1.458 10.356 46.084", "N -2.930 5.917 46.081", "Ti -4.391 4.433 41.916", "N 0.006 5.915 41.821", "Ti 0.008 8.876 43.932", "N -1.462 4.436 43.924", "Ti -1.462 7.397 46.025", "N -2.930 2.956 46.087", "Ti 1.481 7.377 41.788", "N 0.008 2.953 41.892", "Ti 0.003 5.920 43.942", "N -1.461 1.474 43.946", "Ti -1.465 4.439 46.082", "N 2.942 5.918 46.101", "Ti 1.477 4.436 41.942", "N -5.862 5.917 41.832", "Ti 0.005 2.956 43.954", "N -1.460 10.357 43.944", "Ti -1.461 1.476 46.044", "N -2.930 8.878 46.090", "Ti 4.403 4.453 41.824", "N -2.929 5.916 41.754", "Ti -2.927 8.875 43.943", "N -4.396 4.435 43.918", "Ti -4.395 7.394 46.081", "N 0.007 8.878 46.084", "Ti -1.468 7.399 41.916", "N -2.926 2.951 41.797", "Ti -2.928 5.914 43.926", "N 1.474 7.398 43.931", "Ti -4.397 4.436 46.025", "N 0.006 5.917 46.089", "Ti 0.006 5.918 48.233", "N -1.462 1.476 48.192", "Ti -1.462 4.438 50.304", "N 2.943 5.918 50.356", "Ti -2.930 2.958 52.463", "N 1.475 4.439 52.470", "Ti 1.475 7.401 54.603", "N 0.007 2.959 54.603", "Ti 0.006 5.920 56.732", "N -1.462 1.478 56.732", "Ti 0.007 2.957 48.235", "N -1.461 10.359 48.197", "Ti -1.462 1.477 50.329", "N -2.930 8.879 50.353", "Ti 2.943 5.920 52.464", "N -4.398 7.400 52.465", "Ti 1.475 4.440 54.603", "N -5.866 5.920 54.603", "Ti 0.006 2.959 56.732", "N -1.462 10.362 56.732", "Ti -2.930 8.879 48.235", "N -4.398 4.437 48.183", "Ti -4.398 7.399 50.305", "N 0.007 8.880 50.352", "Ti -5.866 5.919 52.463", "N -1.462 7.400 52.470", "Ti -1.462 10.362 54.603", "N -2.930 5.920 54.603", "Ti -2.930 8.881 56.732", "N -4.398 4.439 56.732", "Ti -2.930 5.918 48.234", "N 1.474 7.399 48.195", "Ti -4.398 4.438 50.328", "N 0.006 5.919 50.353", "Ti 0.007 8.880 52.462", "N -1.462 4.439 52.465", "Ti -1.462 7.401 54.603", "N -2.930 2.959 54.603", "Ti -2.930 5.920 56.732", "N 1.475 7.401 56.732", "Ti -2.930 2.957 48.234", "N 1.475 4.437 48.192", "Ti 1.475 7.399 50.304", "N 0.007 2.957 50.355", "Ti 0.006 5.920 52.463", "N -1.462 1.478 52.470", "Ti -1.462 4.440 54.603", "N 2.943 5.920 54.603", "Ti -2.930 2.959 56.732", "N 1.475 4.439 56.732", "Ti 2.943 5.917 48.236", "N -4.397 7.398 48.194", "Ti 1.475 4.438 50.329", "N -5.866 5.918 50.353", "Ti 0.007 2.958 52.464", "N -1.461 10.361 52.465", "Ti -1.462 1.479 54.603", "N -2.930 8.881 54.603", "Ti 2.943 5.920 56.732", "N -4.398 7.400 56.732", "Ti -5.866 5.918 48.233", "N -1.462 7.398 48.183", "Ti -1.461 10.360 50.305", "N -2.930 5.919 50.351", "Ti -2.930 8.880 52.462", "N -4.398 4.439 52.470", "Ti -4.398 7.401 54.603", "N 0.007 8.881 54.603", "Ti -5.866 5.920 56.732", "N -1.462 7.401 56.732", "Ti 0.006 8.879 48.235", "N -1.462 4.438 48.194", "Ti -1.462 7.399 50.328", "N -2.930 2.958 50.353", "Ti -2.930 5.919 52.461", "N 1.475 7.400 52.465", "Ti -4.398 4.440 54.603", "N 0.007 5.920 54.603", "Ti 0.006 8.881 56.732", "N -1.462 4.439 56.732"]}, "notes_on_the_results": {"warnings": ["In r²SCAN the Fermi level of the clean and doped cells lies at or past a band edge of In₀.₅Ga₀.₅As. Carriers then limit the shift, which depends on the method's gap and the slab's thickness.", "In HSE06 the Fermi level of the clean and doped cells lies at or past a band edge of In₀.₅Ga₀.₅As. Carriers then limit the shift, which depends on the method's gap and the slab's thickness."]}, "run_times": ["r²SCAN relaxation in our DFT code, 7 runs (218 atoms): 443 to 600 s each on 32 vCPUs (AMD EPYC).", "search of the dopant's sites with the learned potential PET-MAD (218 atoms): 216 s on 16 vCPUs (Intel Xeon).", "r²SCAN single point in our DFT code, 11 runs (218 atoms): 593 to 963 s each on 32 vCPUs (AMD EPYC).", "HSE06 single point in our DFT code, 10 runs (218 atoms): 255 to 762 s each on 60 vCPUs (AMD EPYC, Intel Xeon).", "r²SCAN single point in our DFT code, 10 runs (218 atoms): 218 to 304 s each on 16 vCPUs (AMD EPYC, Intel Xeon).", "r²SCAN relaxation in our DFT code, 3 runs (436 atoms): 725 to 1,358 s each on 60 vCPUs (AMD EPYC, Intel Xeon).", "r²SCAN single point in our DFT code, 3 runs (436 atoms): 800 to 1,660 s each on 60 vCPUs (Intel Xeon).", "r²SCAN band edges of a bulk crystal in our DFT code, 2 runs (4 atoms): 7 to 10 s each on 16 vCPUs (AMD EPYC).", "HSE06 band edges of a bulk crystal in our DFT code (4 atoms): 16 s on 16 vCPUs (AMD EPYC)."]}